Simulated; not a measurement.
{"formula": "MnF2", "space_group": "Pbcn", "property": "band gap", "method": {"name": "HSE06, without phonons or spin–orbit coupling", "program": "dft", "known_error": "We have no test on such salts of divalent manganese, and in our tests on ten ionic halides without moments, to which it gave 4 to 6 eV, HSE06 was 1.1 to 2.6 eV narrower than the measured band gap."}, "notes": ["HSE06's band edges were sought on its k-mesh, at points where the ground state's bands lie at or near their edges, and where its own levels pointed to a narrower gap. So a place that symmetry doesn't fix is usually taken from those bands, and is only rough.", "Excitations within a partly filled d shell can absorb light far below this gap.", "Coordinates of k are in the reciprocal axes of the conventional cell.", "The remaining notes are on the crystal's structure and ground state.", "r²SCAN+U can choose the wrong magnetic order, or give one to a crystal that really has none."], "caution": "The crystal's structure or ground state is in some doubt; see the notes after the results.", "structure": {"cell": {"a": 4.956, "b": 5.817, "c": 5.365}, "sites": [["Mn", "4c", 0, 0.1708, 0.25], ["F", "8d", 0.2285, 0.1059, 0.5789]], "relaxed_in": "r²SCAN+U (U = 1.7 eV on Mn)", "starting_structure": "a calculated one from the Materials Project"}, "values": {"band_gap_eV": 4.86, "gap_type": "indirect", "valence_top_at": "near k = (0, 0, 0.33)", "conduction_bottom_at": "Γ", "least_direct_gap_eV": 5.03, "least_direct_gap_at": "Γ", "sizes_of_the_largest_moments_within_atomic_spheres_μB": {"Mn": 4.25}}, "measured": ["Measured on MnF2 (rutile, P42/mnm): band gap 9.0 eV.", "Measured on MnF2 (P42/mnm): ordered moment 5.12 μB (for Mn, neutron powder diffraction).", "Measured on MnF2 (rutile, P42/mnm): ordered moment 5 μB (for Mn)."], "ground_state": {"method": "r²SCAN+U", "program": "dft", "energy_above_hull_meV_per_atom": 0, "band_gap_eV": 3.71, "magnetic_order": "antiferromagnetic"}, "notes_on_the_results": {"notes": ["The remaining notes are on the crystal's structure and ground state.", "The crystal's relaxation began in space group P-42m with 12 atoms in the primitive cell, and didn't keep that symmetry.", "In rougher runs, whose k-points may differ, another magnetic order has nearly the lowest one's energy, and a gap in r²SCAN+U that is about 0.4 eV wider.", "Against the structure on which the magnetic orders were first compared, the lowest one's relaxation strains the crystal by up to 4.2% and shifts atoms by up to 0.80 Å."]}, "run_times": {"this_property": ["HSE06 single point with band energies (12 atoms, 36 k-points, bands at 9 k-points, spin-polarised): 31 s on 16 vCPUs (AMD EPYC)."]}}